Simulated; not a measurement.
{"formula": "Zr4VNi4P4", "space_group": "I4/m", "property": "relaxed structure and formation energy", "method": {"name": "r²SCAN", "program": "dft", "known_error": "On compounds other than oxides and halides in our tests, it missed measured formation enthalpies by 0.06 eV per atom and volumes by 1.6% on average. Its competing phases and elements may have used any of our builds. Put on one zero, their energies agreed within 0.13 meV per atom in nine of ten, but about one magnetic run in fifty ended in another state."}, "notes": ["A learned potential took the relaxation's first steps, and DFT finished it. No distortion of lower symmetry was looked for, except any that an order of spins or orbitals brings, so the crystal may be unstable against one.", "The hull is built from a list of measured and predicted phases of these elements, in the same method. Most of those were relaxed by a learned potential and then loosely by DFT, which in a few left the potential's cell as it was.", "In our tests the cohesive energies of 22 transition metals missed by 0.4 eV per atom on average, and a compound carries its elements' errors in proportion.", "The states at the Fermi level are averaged over about 0.1 eV.", "Our list of phases has no other structure of this formula, so none was compared."], "structure": {"cell": {"a": 10.04, "c": 3.655}, "sites": [["Zr", "8h", 0.3029, 0.3732, 0], ["V", "2a", 0, 0, 0], ["Ni", "8h", 0.108, 0.5803, 0], ["P", "8h", 0.0561, 0.2578, 0]], "relaxed_in": "r²SCAN", "before_relaxation": {"source": "a calculated one, made by putting other elements into a structure from the Materials Project or the Crystallography Open Database and relaxing it with the learned potential PET-OMat", "space_group": "I4/m", "cell": {"a": 10.091, "c": 3.648}, "sites": [["Zr", "8h", 0.3037, 0.3735, 0], ["V", "2a", 0, 0, 0], ["Ni", "8h", 0.1062, 0.5822, 0], ["P", "8h", 0.0567, 0.2574, 0]]}}, "values": {"formation_energy_eV_per_atom": -1.099, "energy_above_hull_meV_per_atom": 69, "cohesive_energy_eV_per_atom": 5.68, "band_gap_eV": 0.0, "states_at_fermi_level_per_eV_per_atom": 0.66, "unenhanced_sommerfeld_coefficient_mJ_per_K2_per_mol_of_atoms": 1.56, "density_g_per_cm3": 6.98, "volume_Å3_per_atom": 14.17, "magnetic_order": "none", "dimensions_of_bonding": 3, "is_polar": false, "nearest_neighbours_Å": {"Ni–P": 2.28, "V–P": 2.65, "Zr–P": 2.66}, "neighbours": {"Zr": "5 P (4 at 2.66 and 1 at 2.74 Å), 4 Ni (1 at 2.86, 2 at 2.89 and 1 at 2.91 Å), 2 V at 2.98 Å and 4 Zr (2 at 3.25 and 2 at 3.33 Å)", "V": "4 P at 2.65 Å and 8 Zr at 2.98 Å", "Ni": "3 P (2 at 2.28 and 1 at 2.31 Å), 5 Ni (4 at 2.64 and 1 at 2.70 Å) and 4 Zr (1 at 2.86, 2 at 2.89 and 1 at 2.91 Å)", "P": "3 Ni (2 at 2.28 and 1 at 2.31 Å), 1 V at 2.65 Å and 5 Zr (4 at 2.66 and 1 at 2.74 Å)"}, "shortest_distances_of_other_pairs_Å": {"V–V": 3.65}, "lowest_mixture_of_other_formulas": [{"formula": "ZrNiP", "space_group": "P6_3/mmc", "share_of_atoms": 0.769, "formation_energy_eV_per_atom": -1.253, "structure_is_from": "our own calculations"}, {"formula": "ZrVP", "space_group": "Pnma", "share_of_atoms": 0.154, "formation_energy_eV_per_atom": -1.218, "structure_is_from": "the Materials Project"}, {"formula": "VNi2", "space_group": "Immm", "share_of_atoms": 0.077, "formation_energy_eV_per_atom": -0.226, "structure_is_from": "the Materials Project"}], "energy_above_that_mixture_meV_per_atom": 69}, "notes_on_the_results": {"notes": ["Through its 5 P, Zr shares edges with 6 Zr, 2 V and 4 Ni, and corners with 8 Zr (Zr–P–Zr 136 to 137°), 1 V and 7 Ni. Through its 4 P, V shares edges with 8 Zr, and corners with 4 Zr and 12 Ni. Through its 3 P, Ni shares edges with 4 Zr, and corners with 7 Zr, 3 V and 6 Ni (Ni–P–Ni 70 to 106°).", "The formation energy is relative to ω-Zr (lower in r²SCAN than its usual form), bcc V, ferromagnetic fcc Ni and black P (measured enthalpies usually start from red P or else from white P, which lies higher).", "No lower state came from starting with parallel or opposed spins."]}, "run_times": {"relaxation_and_ground_state": ["The learned potential PET-OMat, first guess at the structure, which DFT may not use (13 atoms): 9 s on 4 vCPUs (Intel Xeon).", "r²SCAN single point, 7 runs: from 11 s (13 atoms, 180 k-points, light settings) to 40 s (26 atoms, 90 k-points, spin-polarised, light settings) on 4 vCPUs, summing to 2.7 min.", "r²SCAN single point (13 atoms, 648 k-points): 9 s on 16 vCPUs (AMD EPYC).", "r²SCAN relaxation (13 atoms, 320 k-points, 6 steps): 37 s on 4 vCPUs (Intel Xeon 6975P-C).", "r²SCAN single point (26 atoms, 96 k-points, spin-polarised, light settings): 22 s on one H100 GPU.", "r²SCAN single point (26 atoms, 96 k-points, spin-polarised, light settings): 13 min on 4 vCPUs (Intel Xeon Platinum 8375C).", "r²SCAN single point with band energies (13 atoms, 324 k-points, bands at 195 k-points): 25 s on 4 vCPUs (Intel Xeon 6975P-C).", "Together these used 70 vCPU-minutes and 22 s of an H100."]}}